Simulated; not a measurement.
{"formula": "CaTi2O5", "space_group": "Pbam", "property": "point defect", "of": {"defect": "interstitial H"}, "method": {"name": "HSE06 supercell at one k-point, with the atoms held where r²SCAN left them after a search in PBEsol, and corrected for its size", "program": "VASP 6.6.1, with our DFT code for the band gap and the permittivities, and pydefect 0.10.1 for the correction"}, "notes": ["Charges from +1 to −1 were calculated, in a supercell of 64 atoms whose images lie 9.6 Å apart. There, at one mean-value k-point, away from Γ, VASP relaxed eleven defect structures with PBEsol, and then, with r²SCAN, the best at each charge that the defect held. A relaxation stops, often at its first step in the second functional, once it is predicted to gain under 4 meV more in the first or 8 meV in the second, and that gain is counted. One that runs out of steps may have up to 50 meV left. The size correction (after Kumagai and Oba) uses a static permittivity of 15 to 44 by axis.", "Only its likeliest places were calculated, so a lower one may have been missed. Only the nearest neighbours are listed, so longer bonds may be left out.", "The remaining notes are on the crystal's structure and ground state.", "In a wide-gap oxide of Ti, V, Nb, Ta, Mo or W, the gap in r²SCAN is typically 0 to 15% below the measured edge of absorption, by our tests."], "caution": "Some of these results are doubtful; see the notes after them.", "structure": {"cell": {"a": 7.559, "b": 8.531, "c": 5.854}, "sites": [["Ca", "4g", 0.1362, 0.3353, 0], ["Ti", "4e", 0, 0, 0.2407], ["Ti", "4h", 0.1152, 0.6424, 0.5], ["O", "4f", 0, 0.5, 0.2871], ["O", "4g", 0.1566, 0.0564, 0], ["O", "4h", 0.1585, 0.0742, 0.5], ["O", "8i", 0.1046, 0.7946, 0.2606]], "relaxed_in": "r²SCAN", "starting_structure": "a guess, made by putting other elements into another crystal's structure, and relaxing or resizing it with learned potentials"}, "values": {"host_band_gap_eV": 4.29, "stable_charges": [1, 0, -1], "transition_levels": [{"charges": "+1/0", "above_valence_band_eV": 3.78, "below_conduction_band_eV": 0.51}, {"charges": "0/-1", "above_valence_band_eV": 4.11, "below_conduction_band_eV": 0.18}]}, "ground_state": {"method": "r²SCAN", "program": "our DFT code", "energy_above_hull_meV_per_atom": 0, "magnetic_order": "none"}, "notes_on_the_results": {"notes": ["VASP then ran HSE06 on three of the defect's structures and on the perfect cell, with the atoms held. Those are the states that were stable in r²SCAN or might become so, and the hybrid hasn't tested any other charge. The valence-band top is the perfect cell's highest level, moved by r²SCAN's step from its k-point to the true top, and the gap of 4.3 eV is HSE06's by our DFT code.", "As the Fermi level rises through the gap, the defect's charge goes from +1 to 0, then −1. (+1/0) lies 3.78 eV above the valence-band top and 0.51 eV below the conduction-band bottom. (0/−1) lies 4.11 eV above the valence-band top and 0.18 eV below the conduction-band bottom.", "Counting from the valence-band top, the study from r²SCAN's energies, in the same gap, has (+1/0) at 3.69 eV; (0/−1) at 3.79 eV. That study's energy at a charge of 0 isn't plain r²SCAN's, whose self-interaction tends to spread a carrier. The trapped electron's energy is taken from its orbital, as calculated in the same structure without that carrier.", "At a charge of +1, it has 1 O at 1.00 Å. At a charge of 0, with one unpaired electron and 77% of the atoms' spin on two Ti, it has 1 O at 1.00 Å. At a charge of −1, it has 2 Ti at 1.90 to 2.02 Å and 1 O at 2.24 Å.", "With self-interaction taken out, the study in r²SCAN traps an electron 0.60 eV from the conduction-band bottom, at a charge of 0. Methods can differ by half an eV or more on such a carrier, even on one structure.", "In the study in r²SCAN, the last electron at a charge of −1 is bound hardly more deeply, if at all, than one that traps itself in the perfect crystal, which gains 0.43 eV with its self-interaction avoided. So it may belong or pass to the host, and that charge may not be stable. In such a compound of Ti, HSE06's gap may be too wide as well as too narrow, and the levels' depths err with it."], "on_the_method": {"known_error": "This sort of defect wasn't checked systematically, but donors' levels deeper than 0.1 eV were 0.3 eV from measured ones on average, and anion vacancies' 0.5 eV."}}, "run_times": {"this_property": ["Our DFT code, r²SCAN single point (32 atoms, 24 k-points): 18 s on 4 vCPUs (AMD EPYC).", "Our DFT code, HSE06 single point with band energies (32 atoms, 16 k-points, bands at 4 k-points): 3.1 min on 16 vCPUs (AMD EPYC).", "Our DFT code, r²SCAN single point with band energies (32 atoms, 54 k-points, bands at 4 k-points): 24 s on 4 vCPUs (AMD EPYC).", "Our DFT code, r²SCAN DFPT Γ-point phonons, permittivity and Born charges with their ground state (32 atoms, 24 k-points, further k-points of its own for the field's response): 92 s on 16 vCPUs (AMD EPYC).", "pydefect, finite-size charge corrections, 21 runs: 2 to 4 s each on 4 vCPUs (Intel Xeon), summing to 48 s.", "Its runs, timed or not, include those on the perfect crystal, and the semilocal search for the defect's structures."]}}